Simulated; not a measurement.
{"material": "amorphous La₀.₅Ta₀.₅O₁.₂₂N₀.₅₂ on GaN", "family": "amorphous insulators on GaN and silicon carbide", "design": {"channel": "GaN", "host": "Ta", "guest": "La", "share": 0.5, "nitrogen": 0.3}, "what": "one cell of amorphous La₀.₅Ta₀.₅O₁.₂₂N₀.₅₂", "formula": "La17Ta17N18O41", "method": "Quenched from the melt with the learned potential PET-MAD, which also gave the vibrations, and relaxed with its cell in r²SCAN (our DFT code). The gap with vibrations is from one snapshot, so its difference from the gap at rest is noisy. A gap is at Γ. It passes over one filled level for every 20 anions, and up to as many empty ones that are spread over fewer than ten atoms. The optical permittivity is from r²SCAN in VASP.", "check_against_measurements": {"summary": "Barriers for holes were compared with 18 photoemission values from three groups, mostly of simple oxides on GaN. A change of insulator within one group's values was 0.63 eV off, against 1.03 eV for predicting no change, but among the metal oxides alone it was hardly better than predicting no change. Barriers for electrons failed the same check (1.6 eV off, no better than no change), and oxynitrides, the interface's own dipole and the other properties are unchecked.", "properties": {"barrier for holes": {"bar": "missed, with an error in a change of 0.63 eV, where 0.5 was allowed and predicting no change gives 1.03", "least_change_taken_as_resolved": "0.65 eV"}}, "failed": {"barrier for electrons": "an error in a change of 1.63 eV, against a bar of 0.50 and 1.60 for predicting no change"}}, "known_limit": "Against 12 measured cases on GaN and SiC, ten of this method's conduction edges were within about 0.8 eV, as often high as low. MgO's was about 3 eV too low, and that of an oxide of Al and Ti 1.5 eV too high. So a change in the barrier for electrons between insulators was no better than predicting none.", "caveats": ["By our own rule, a cell is partly crystallised if its cations' strongest Bragg peak is over half a perfect crystal's. Glassy ones have 0.15 to 0.4 of it, and some lie between.", "The hybrid's gaps of these glasses can miss those of real films by about 2 eV either way. Silica's is 9.9 eV against a measured 8.9 (Afanas'ev and Stesmans, 2000), and MgO's barriers on GaN are 2.3 eV for holes and 0.1 for electrons, against a measured 1.2 and 2.8 (Supardan and colleagues, 2019)."], "quench_ps": 14.4, "partly_crystallised": false, "density_g_cm3": 7.146, "optical_permittivity_zz": 4.794, "gap_ev": {"r2scan": 3.389, "hse06": 4.238, "dielectric_dependent_pbe0": 4.659, "dielectric_dependent_pbe0_with_vibrations": 4.358}, "cations": {"La": {"anions_around": 6.824, "median_bond_angstrom": 2.526}, "Ta": {"anions_around": 4.941, "median_bond_angstrom": 1.968}}, "largest_force_left_ev_angstrom": 0.022, "structure_from_learned_potential": {"lattice_angstrom": [[11.384, 0.0, 0.0], [0.0, 11.384, 0.0], [0.0, 0.0, 11.384]], "sites_fractional": [["La", 0.5722, 0.1601, 0.7391], ["O", 0.5588, 0.07, 0.2355], ["Ta", 0.8548, 0.3792, 0.1478], ["La", 0.3801, 0.9634, 0.2766], ["O", 0.7105, 0.436, 0.5084], ["La", 0.7791, 0.062, 0.2601], ["Ta", 0.6923, 0.8035, 0.4121], ["Ta", 0.0629, 0.9443, 0.195], ["N", 0.4536, 0.9818, 0.7199], ["La", 0.1021, 0.4715, 0.9682], ["N", 0.1107, 0.3315, 0.3544], ["O", 0.6857, 0.96, 0.6732], ["La", 0.8855, 0.2597, 0.7849], ["O", 0.2054, 0.9474, 0.111], ["N", 0.42, 0.8249, 0.1012], ["N", 0.2913, 0.4304, 0.824], ["O", 0.0779, 0.9671, 0.3565], ["Ta", 0.675, 0.5593, 0.6146], ["N", 0.482, 0.3655, 0.9897], ["O", 0.0606, 0.7724, 0.2204], ["La", 0.042, 0.9289, 0.7591], ["N", 0.8281, 0.7547, 0.3411], ["La", 0.0706, 0.4741, 0.6178], ["O", 0.7074, 0.967, 0.4406], ["O", 0.2993, 0.7864, 0.3418], ["Ta", 0.2645, 0.3462, 0.2905], ["Ta", 0.3404, 0.2925, 0.9226], ["O", 0.9469, 0.3146, 0.5623], ["Ta", 0.3366, 0.3662, 0.6655], ["Ta", 0.8133, 0.0319, 0.5764], ["O", 0.3796, 0.0264, 0.4826], ["La", 0.6394, 0.4848, 0.8986], ["O", 0.8746, 0.3718, 0.3234], ["La", 0.0881, 0.1512, 0.4848], ["O", 0.4782, 0.3011, 0.6001], ["O", 0.1596, 0.9811, 0.593], ["Ta", 0.6966, 0.8621, 0.914], ["Ta", 0.9099, 0.6679, 0.8038], ["O", 0.4633, 0.603, 0.2437], ["Ta", 0.7981, 0.2911, 0.4804], ["N", 0.9475, 0.3165, 0.0133], ["O", 0.9436, 0.0889, 0.6684], ["O", 0.6947, 0.2235, 0.37], ["O", 0.5191, 0.5937, 0.033], ["O", 0.9379, 0.6082, 0.9528], ["O", 0.6475, 0.0189, 0.9298], ["N", 0.3971, 0.7865, 0.6048], ["N", 0.6402, 0.7181, 0.5539], ["O", 0.9083, 0.9234, 0.1359], ["N", 0.9849, 0.5074, 0.1699], ["Ta", 0.0494, 0.1858, 0.0282], ["La", 0.879, 0.7071, 0.1318], ["O", 0.0112, 0.0953, 0.8967], ["O", 0.7764, 0.2274, 0.1457], ["Ta", 0.4569, 0.4597, 0.135], ["O", 0.2121, 0.6533, 0.9642], ["N", 0.5674, 0.7827, 0.8287], ["O", 0.0086, 0.4152, 0.792], ["O", 0.0284, 0.1178, 0.1797], ["O", 0.7413, 0.4797, 0.0913], ["N", 0.851, 0.8231, 0.8469], ["N", 0.7391, 0.1943, 0.6105], ["La", 0.28, 0.6624, 0.7793], ["O", 0.5473, 0.5183, 0.7034], ["O", 0.3667, 0.2214, 0.7727], ["O", 0.9053, 0.8877, 0.5699], ["O", 0.8845, 0.119, 0.4386], ["O", 0.5228, 0.3404, 0.2246], ["O", 0.4128, 0.1334, 0.9766], ["O", 0.3164, 0.1903, 0.2893], ["O", 0.1774, 0.567, 0.3409], ["O", 0.9698, 0.5693, 0.4587], ["La", 0.4991, 0.2239, 0.4035], ["Ta", 0.5421, 0.7291, 0.1397], ["O", 0.2042, 0.2954, 0.6037], ["O", 0.366, 0.4024, 0.4048], ["N", 0.6876, 0.7871, 0.0639], ["La", 0.3717, 0.63, 0.4402], ["N", 0.0543, 0.6845, 0.72], ["La", 0.5862, 0.1918, 0.0679], ["La", 0.0173, 0.7751, 0.4428], ["Ta", 0.5532, 0.8439, 0.6765], ["La", 0.2421, 0.6848, 0.1639], ["N", 0.7914, 0.5621, 0.7305], ["O", 0.2896, 0.5261, 0.608], ["N", 0.2908, 0.4454, 0.1482], ["N", 0.1934, 0.2626, 0.0039], ["La", 0.3726, 0.9454, 0.9319], ["O", 0.2453, 0.8795, 0.7847], ["O", 0.6894, 0.2876, 0.8599], ["Ta", 0.0291, 0.4799, 0.3291], ["Ta", 0.3246, 0.9399, 0.6165], ["O", 0.5689, 0.8002, 0.3014]]}, "structure_after_r2scan": {"lattice_angstrom": [[11.531, -0.047, 0.433], [-0.047, 11.118, -0.101], [0.433, -0.101, 11.519]], "sites_fractional": [["La", 0.5739, 0.179, 0.7422], ["O", 0.5485, 0.0752, 0.2415], ["Ta", 0.8501, 0.3793, 0.1515], ["La", 0.3715, 0.9707, 0.2958], ["O", 0.7115, 0.4243, 0.5161], ["La", 0.7678, 0.0605, 0.2597], ["Ta", 0.6737, 0.7816, 0.4044], ["Ta", 0.0593, 0.9499, 0.1897], ["N", 0.4615, 0.9884, 0.7232], ["La", 0.0882, 0.4705, 0.9599], ["N", 0.1047, 0.3286, 0.3569], ["O", 0.6972, 0.9417, 0.6638], ["La", 0.8922, 0.2519, 0.779], ["O", 0.17, 0.9587, 0.0658], ["N", 0.4094, 0.8349, 0.1105], ["N", 0.291, 0.4396, 0.8404], ["O", 0.1211, 0.9847, 0.3351], ["Ta", 0.678, 0.5567, 0.6175], ["N", 0.4989, 0.3703, 0.9808], ["O", 0.0654, 0.7773, 0.2286], ["La", 0.0437, 0.9312, 0.7515], ["N", 0.7721, 0.6849, 0.3201], ["La", 0.0742, 0.4775, 0.6087], ["O", 0.7404, 0.9374, 0.4308], ["O", 0.278, 0.7775, 0.3705], ["Ta", 0.2606, 0.3584, 0.2913], ["Ta", 0.3383, 0.3093, 0.9445], ["O", 0.9456, 0.32, 0.5586], ["Ta", 0.3287, 0.361, 0.6826], ["Ta", 0.8268, 0.0157, 0.5651], ["O", 0.3942, 0.0335, 0.4889], ["La", 0.6689, 0.4955, 0.9031], ["O", 0.8751, 0.3677, 0.3236], ["La", 0.0971, 0.1522, 0.4801], ["O", 0.4698, 0.3075, 0.6022], ["O", 0.1713, 0.9584, 0.5766], ["Ta", 0.6965, 0.868, 0.9115], ["Ta", 0.9126, 0.6685, 0.7998], ["O", 0.4446, 0.6084, 0.2359], ["Ta", 0.8016, 0.2787, 0.4862], ["N", 0.9392, 0.3135, 0.011], ["O", 0.9541, 0.085, 0.6516], ["O", 0.691, 0.2135, 0.3858], ["O", 0.5318, 0.6031, 0.0361], ["O", 0.9082, 0.5983, 0.9458], ["O", 0.6544, 0.0303, 0.9207], ["N", 0.3994, 0.7868, 0.61], ["N", 0.6217, 0.7083, 0.5541], ["O", 0.9005, 0.9133, 0.1643], ["N", 0.9861, 0.5072, 0.1677], ["Ta", 0.0375, 0.1791, 0.0218], ["La", 0.8699, 0.7015, 0.1361], ["O", 0.0, 0.0939, 0.8871], ["O", 0.7628, 0.2311, 0.1513], ["Ta", 0.4658, 0.4591, 0.1267], ["O", 0.2003, 0.6607, 0.9717], ["N", 0.5693, 0.7873, 0.8341], ["O", 0.0058, 0.4227, 0.7844], ["O", 0.0033, 0.1187, 0.1763], ["O", 0.744, 0.4859, 0.1039], ["N", 0.853, 0.8266, 0.8423], ["N", 0.7486, 0.18, 0.6155], ["La", 0.2754, 0.6656, 0.783], ["O", 0.5655, 0.5084, 0.726], ["O", 0.368, 0.2285, 0.792], ["O", 0.928, 0.8797, 0.5605], ["O", 0.8913, 0.1149, 0.4307], ["O", 0.5295, 0.3455, 0.2184], ["O", 0.4037, 0.143, 0.9948], ["O", 0.3076, 0.1958, 0.3066], ["O", 0.1859, 0.5402, 0.3139], ["O", 0.9919, 0.5858, 0.4518], ["La", 0.4941, 0.2362, 0.4012], ["Ta", 0.5354, 0.7434, 0.1437], ["O", 0.201, 0.288, 0.6201], ["O", 0.3635, 0.414, 0.3983], ["N", 0.6821, 0.8056, 0.0657], ["La", 0.3863, 0.631, 0.4427], ["N", 0.0662, 0.6865, 0.7236], ["La", 0.5874, 0.1904, 0.063], ["La", 0.08, 0.7915, 0.4446], ["Ta", 0.5576, 0.8446, 0.6833], ["La", 0.2418, 0.6751, 0.1603], ["N", 0.7995, 0.577, 0.7157], ["O", 0.2923, 0.5227, 0.6175], ["N", 0.303, 0.4199, 0.127], ["N", 0.1784, 0.2601, 0.9951], ["La", 0.3603, 0.9569, 0.9375], ["O", 0.2445, 0.8994, 0.7835], ["O", 0.7035, 0.2933, 0.8564], ["Ta", 0.0199, 0.4755, 0.3254], ["Ta", 0.334, 0.9416, 0.6251], ["O", 0.5423, 0.8044, 0.3124]]}, "run_times": ["r²SCAN and HSE06 on the channel's crystal in our DFT code (4 atoms): 11 s on 16 vCPUs (Intel Xeon).", "melt, quench and vibrations of the glass with PET-MAD, 6 runs (93 atoms): 2,244 to 2,349 s each on 4 vCPUs (AMD EPYC).", "r²SCAN relaxation of the glass in our DFT code, 6 runs (93 atoms): 164 to 508 s each on 16 vCPUs (AMD EPYC, Intel Xeon).", "levels of the glass in our DFT code, once with HSE06 and twice with dielectric-dependent PBE0, 6 runs (93 atoms): 208 to 1,402 s each on 16 vCPUs (AMD EPYC, Intel Xeon).", "melt and quench of the insulator on the channel with PET-MAD, 10 runs (280 atoms): 1,127 to 1,968 s each on 16 vCPUs (AMD EPYC).", "r²SCAN relaxation of the stack in our DFT code, 10 runs (370 atoms): 509 to 1,517 s each on 16 vCPUs (AMD EPYC, Intel Xeon)."]}